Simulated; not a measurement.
{"material": "GeH on antimonene", "family": "stacked monolayers of unlike semiconductors", "design": {"first": "antimonene", "second": "GeH"}, "what": "The band offsets of one monolayer on another. The barrier for an electron is the second sheet's conduction edge less the first's, and for a hole the first's valence edge less the second's. Where a sheet's two faces are of different elements, the one named last faces the other sheet. A polar sheet's free structure may be given either way up. No sheet's stability was tested. Structures are Cartesian, in Å.", "method": "Each free sheet is relaxed in r²SCAN+rVV10 within its structure type, after a rough relaxation in PBEsol. Its band edges against the vacuum are HSE06's, with r²SCAN's shift by spin–orbit coupling. A slightly strained common cell, relaxed in r²SCAN+rVV10, adds the dipole that joining makes. It stands for a twisted or incommensurate stack, on which the spacing and binding depend. The sheets' mixing of states and screening of each other are left out, as are excitons, and an alloy is one ordered cell. All is in VASP, without spin polarisation.", "check_against_measurements": {"summary": "No barrier for electrons was scored against a measurement in this family. Five between dichalcogenides of Mo, W or Pt were missed by 0.07 eV on average (Baranowski 2017, Li 2021, Catanzaro 2023, Zhao 2024, Zhang 2025). The one that was found for another sheet, from MoS₂ into BN, is converted from two measurements for holes that disagree (Xing 2020, Huberich 2026), and the calculation is 1.3 eV under their mean. The barrier for holes failed its check, mostly through doubtful measurements that it missed by up to 2.8 eV, as from WSe₂ into SnS₂ (Zribi 2019). It was 0.4 to 0.5 eV too small into BN from three dichalcogenides (Ulstrup 2019, Sushko 2020, Magorrian 2022), and 0.4 too large from MoSe₂ into PbI₂ (Xiao 2020). From WS₂ into GaS it is 0.97 eV, against 0.58 for stoichiometric GaS and 0.92 for a sulphur-poor film (Lu 2021). The least change below is a guess from those misses. No binding energy was checked.", "properties": {"barrier for electrons": {"bar": "unchecked", "least_change_taken_as_resolved": "0.6 eV"}}, "failed": {"barrier for holes": "an error in a change of 1.12 eV, against a bar of 0.35 and 1.07 for predicting no change, mostly through three doubtful measurements among nine"}}, "caution": "Some of these results are doubtful; see the notes after them.", "first": {"name": "antimonene", "formula": "Sb", "structure_type": "a buckled honeycomb", "edges_against_the_facing_vacuum_eV": {"r2SCAN": {"valence": -5.048, "conduction": -3.543}, "HSE06": {"valence": -5.178, "conduction": -3.441}, "HSE06_with_spin_orbit_shift": {"valence": -4.907, "conduction": -3.442}}, "edges_in_this_cell's_zone": ["Γ", "0.59 Å⁻¹ from Γ"], "gap_eV": 1.466, "least_direct_gap_eV": 1.919, "vacuum_rise_from_far_to_facing_side_eV": -0.0, "before_relaxing": {"symbols": ["Sb", "Sb"], "cell": [[4.292, 0.0, 0.0], [-2.146, 3.716981, 0.0], [0.0, 0.0, 15.506512]], "positions": [[0.0, 0.0, 7.0], [0.0, 2.477987, 8.506512]]}, "relaxed": {"symbols": ["Sb", "Sb"], "cell": [[4.071427, 0.0, 0.0], [-2.035714, 3.525959, 0.0], [0.0, 0.0, 15.631252]], "positions": [[0.0, 0.0, 7.0], [0.0, 2.35064, 8.631252]]}}, "second": {"name": "GeH", "formula": "GeH", "structure_type": "a honeycomb capped on both sides", "edges_against_the_facing_vacuum_eV": {"r2SCAN": {"valence": -5.007, "conduction": -3.434}, "HSE06": {"valence": -5.224, "conduction": -3.176}, "HSE06_with_spin_orbit_shift": {"valence": -5.13, "conduction": -3.178}}, "edges_in_this_cell's_zone": ["Γ", "Γ"], "gap_eV": 1.952, "least_direct_gap_eV": 1.952, "vacuum_rise_from_far_to_facing_side_eV": -0.0, "before_relaxing": {"symbols": ["H", "Ge", "Ge", "H"], "cell": [[4.008, 0.0, 0.0], [-2.004, 3.47103, 0.0], [0.0, 0.0, 17.656641]], "positions": [[0.0, 0.0, 7.0], [0.0, 0.0, 8.51], [-0.0, 2.31402, 9.146641], [-0.0, 2.31402, 10.656641]]}, "relaxed": {"symbols": ["H", "Ge", "Ge", "H"], "cell": [[3.999243, 0.0, 0.0], [-1.999622, 3.463446, 0.0], [0.0, 0.0, 17.814581]], "positions": [[0.0, 0.0, 7.0], [0.0, 0.0, 8.537005], [0.0, 2.308964, 9.277576], [0.0, 2.308964, 10.814581]]}}, "alignment": "type I, with both carriers lowest in antimonene", "barriers_from_first_into_second_eV": {"electron": 0.24, "hole": 0.246}, "stack": {"principal_strains": [[-0.0088, -0.0088], [0.0091, 0.0091]], "spacing_A": 2.878, "rigid_binding_meV_per_A2": 7.67, "rise_of_second_sheet_by_the_dipole_eV": -0.024, "before_relaxing": {"symbols": ["Sb", "Sb", "Sb", "Sb", "Sb", "Sb", "Sb", "Sb", "Sb", "Sb", "Sb", "Sb", "Sb", "Sb", "H", "Ge", "Ge", "H", "H", "Ge", "Ge", "H", "H", "Ge", "Ge", "H", "H", "Ge", "Ge", "H", "H", "Ge", "Ge", "H", "H", "Ge", "Ge", "H", "H", "Ge", "Ge", "H"], "cell": [[10.676919, 0.0, 0.0], [5.33846, 9.246484, 0.0], [0.0, 0.0, 22.748833]], "positions": [[12.202194, 7.925558, 7.0], [10.676919, 6.164322, 8.631252], [11.439556, 3.962779, 7.0], [9.914281, 2.201544, 8.631252], [8.389008, 6.604632, 7.0], [6.863733, 4.843396, 8.631252], [7.626371, 2.641853, 7.0], [6.101096, 0.880617, 8.631252], [4.575823, 5.283705, 7.0], [3.050548, 3.52247, 8.631252], [3.813185, 1.320926, 7.0], [7.62637, 8.806175, 8.631252], [0.0, 0.0, 7.0], [14.490104, 7.485249, 8.631252], [13.274831, 6.774632, 15.748833], [13.274831, 6.774632, 14.211828], [10.986919, 6.334323, 13.471257], [10.986919, 6.334323, 11.934252], [10.224282, 4.132779, 15.748833], [10.224282, 4.132779, 14.211828], [7.936371, 3.69247, 13.471257], [7.936371, 3.69247, 11.934252], [7.173734, 1.490926, 15.748833], [7.173734, 1.490926, 14.211828], [4.885822, 1.050618, 13.471257], [4.885822, 1.050618, 11.934252], [9.461645, 8.095558, 15.748833], [9.461645, 8.095558, 14.211828], [7.173734, 7.655249, 13.471257], [7.173734, 7.655249, 11.934252], [6.411097, 5.453705, 15.748833], [6.411097, 5.453705, 14.211828], [4.123185, 5.013397, 13.471257], [4.123185, 5.013397, 11.934252], [3.360548, 2.811853, 15.748833], [3.360548, 2.811853, 14.211828], [11.749556, 2.371544, 13.471257], [11.749556, 2.371544, 11.934252], [0.31, 0.17, 15.748833], [0.31, 0.17, 14.211828], [14.037468, 8.976176, 13.471257], [14.037468, 8.976176, 11.934252]]}, "relaxed": {"symbols": ["Sb", "Sb", "Sb", "Sb", "Sb", "Sb", "Sb", "Sb", "Sb", "Sb", "Sb", "Sb", "Sb", "Sb", "H", "Ge", "Ge", "H", "H", "Ge", "Ge", "H", "H", "Ge", "Ge", "H", "H", "Ge", "Ge", "H", "H", "Ge", "Ge", "H", "H", "Ge", "Ge", "H", "H", "Ge", "Ge", "H"], "cell": [[10.676919, 0.0, 0.0], [5.33846, 9.246484, 0.0], [0.0, 0.0, 22.333157]], "positions": [[12.205373, 7.926349, 7.000626], [10.672663, 6.162974, 8.634511], [11.440037, 3.957171, 7.002397], [9.909998, 2.202363, 8.654299], [8.382063, 6.606687, 7.0], [6.858477, 4.847032, 8.652163], [7.62626, 2.645714, 7.003643], [6.105977, 0.881133, 8.647386], [4.573615, 5.281715, 7.002491], [3.050612, 3.521331, 8.654142], [3.815571, 1.324132, 7.002357], [7.629154, 8.812557, 8.647562], [-0.002203, 0.000781, 7.00668], [14.490686, 7.479421, 8.651704], [13.276723, 6.775896, 15.332637], [13.277456, 6.774576, 13.794619], [10.989443, 6.334166, 13.073467], [10.988448, 6.335963, 11.534801], [10.223919, 4.131643, 15.332262], [10.226668, 4.132213, 13.794175], [7.938371, 3.690146, 13.064791], [7.937045, 3.690415, 11.524466], [7.172194, 1.491457, 15.331608], [7.174567, 1.490325, 13.793256], [4.883699, 1.050097, 13.066803], [4.880582, 1.051694, 11.526835], [9.459682, 8.096562, 15.333157], [9.463238, 8.094775, 13.795404], [7.174382, 7.651481, 13.067116], [7.171842, 7.651556, 11.527303], [6.410588, 5.452454, 15.331954], [6.413289, 5.45193, 13.793725], [4.124928, 5.013336, 13.063185], [4.12402, 5.015155, 11.52248], [3.359546, 2.81362, 15.33179], [3.362251, 2.812168, 13.793455], [11.751522, 2.370848, 13.064063], [11.7503, 2.372058, 11.523739], [0.309414, 0.170581, 15.33086], [0.312062, 0.169219, 13.792307], [14.037373, 8.97678, 13.065133], [14.03574, 8.979209, 11.52505]]}}, "notes_on_the_results": {"warnings": ["One barrier is too near zero for this method to settle the type of alignment."]}, "run_times": ["r²SCAN+rVV10 relaxation of a free sheet in VASP, on 8×8 k-points, 2 runs (2 to 4 atoms): 122 to 182 s each on 16 vCPUs (AMD EPYC, Intel Xeon).", "r²SCAN and HSE06 bands of a free sheet in VASP, on 12×12 k-points, 2 runs (2 to 4 atoms): 105 to 106 s each on 16 vCPUs (AMD EPYC).", "r²SCAN bands of a free sheet with spin–orbit coupling in VASP, on 24×24 k-points, 2 runs (2 to 4 atoms): 168 to 219 s each on 16 vCPUs (AMD EPYC).", "r²SCAN+rVV10 search for the stack's spacing in VASP, on 2×2 k-points (42 atoms): 1,530 s on 16 vCPUs (AMD EPYC).", "r²SCAN+rVV10 relaxation of the stack in VASP, on 2×2 k-points (42 atoms): 1,306 s on 16 vCPUs (AMD EPYC).", "r²SCAN+rVV10 energy and dipole of the stack in VASP, on 2×2 k-points (42 atoms): 414 s on 16 vCPUs (AMD EPYC).", "r²SCAN+rVV10 energy and dipole of the stack's lower sheet in VASP, on 2×2 k-points (14 atoms): 221 s on 16 vCPUs (Intel Xeon).", "r²SCAN+rVV10 energy and dipole of the stack's upper sheet in VASP, on 2×2 k-points (28 atoms): 239 s on 16 vCPUs (AMD EPYC)."]}